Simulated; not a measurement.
{"material": "amorphous Er₀.₆Ga₀.₄O₁.₅ on GaN", "family": "amorphous insulators on GaN and silicon carbide", "design": {"channel": "GaN", "host": "Er", "guest": "Ga", "share": 0.4, "nitrogen": 0}, "what": "one periodic stack of amorphous Er₀.₆Ga₀.₄O₁.₅ and GaN(0001), with two interfaces", "formula": "Er28Ga138H18N120O78", "method": "Quenched from the melt with the learned potential PET-MAD, and partly relaxed in r²SCAN (our DFT code) with the channel's inner planes held. The barriers use this stack's line-up, HSE06 edges for the channel, and dielectric-dependent PBE0 edges for the vibrating glass. The channel is two mirrored halves, whose backs are capped with hydrogen and face each other across a gap.", "check_against_measurements": {"summary": "Barriers for holes were compared with 18 photoemission values from three groups, mostly of simple oxides on GaN. A change of insulator within one group's values was 0.63 eV off, against 1.03 eV for predicting no change, but among the metal oxides alone it was hardly better than predicting no change. Barriers for electrons failed the same check (1.6 eV off, no better than no change), and oxynitrides, the interface's own dipole and the other properties are unchecked.", "properties": {"barrier for holes": {"bar": "missed, with an error in a change of 0.63 eV, where 0.5 was allowed and predicting no change gives 1.03", "least_change_taken_as_resolved": "0.65 eV"}}, "failed": {"barrier for electrons": "an error in a change of 1.63 eV, against a bar of 0.50 and 1.60 for predicting no change"}}, "known_limit": "Against 12 measured cases on GaN and SiC, ten of this method's conduction edges were within about 0.8 eV, as often high as low. MgO's was about 3 eV too low, and that of an oxide of Al and Ti 1.5 eV too high. So a change in the barrier for electrons between insulators was no better than predicting none. Where our DFT code holds a lanthanide's 4f shell in the core, it uses pslibrary's PAW files with an added f projector. That projector was set by agreement with VASP, so a repeat in VASP isn't wholly independent.", "caveats": ["The learned potential treated Er as Y. DFT has Er with its 4f shell in the core, so the edges leave out any 4f levels.", "By our own rule, a cell is partly crystallised if its cations' strongest Bragg peak is over half a perfect crystal's. Glassy ones have 0.15 to 0.4 of it, and some lie between.", "The hybrid's gaps of these glasses can miss those of real films by about 2 eV either way. Silica's is 9.9 eV against a measured 8.9 (Afanas'ev and Stesmans, 2000), and MgO's barriers on GaN are 2.3 eV for holes and 0.1 for electrons, against a measured 1.2 and 2.8 (Supardan and colleagues, 2019)."], "quench_ps": 13.8, "partly_crystallised": false, "strongest_bragg_peak_of_the_cations": 0.169, "barriers_ev": {"electrons": 1.42, "holes": 0.853}, "r2scan_gap_at_one_k_point_ev": 2.135, "largest_force_left_ev_angstrom": 0.105, "structure_from_learned_potential": {"lattice_angstrom": [[9.567, 5.524, 0.0], [-9.567, 5.524, 0.0], [0.0, 0.0, 47.827]], "sites_fractional": [["Ga", 0.0077, 0.5044, 0.5893], ["Ga", 0.1685, 0.8363, 0.5887], ["Ga", 0.9984, 0.9979, 0.5856], ["Ga", 0.1661, 0.3338, 0.5881], ["Ga", 0.3404, 0.668, 0.5882], ["Ga", 0.3317, 0.1687, 0.5838], ["Ga", 0.5036, 0.5013, 0.5902], ["Ga", 0.6699, 0.8384, 0.5867], ["Ga", 0.4987, 0.9982, 0.5852], ["Ga", 0.6694, 0.3324, 0.5781], ["Ga", 0.8344, 0.6627, 0.5876], ["Ga", 0.8376, 0.1709, 0.5867], ["N", 0.1727, 0.6708, 0.5745], ["N", 0.3334, 0.0012, 0.5728], ["N", 0.164, 0.1677, 0.5724], ["N", 0.3365, 0.4977, 0.5749], ["N", 0.5024, 0.8341, 0.5726], ["N", 0.5035, 0.3374, 0.5732], ["N", 0.6684, 0.668, 0.5747], ["N", 0.8349, 0.0038, 0.5729], ["N", 0.668, 0.1649, 0.5721], ["N", 0.8388, 0.4987, 0.573], ["N", 1.0, 0.8304, 0.5735], ["N", 0.0025, 0.3369, 0.5738], ["Ga", 0.168, 0.6677, 0.5335], ["Ga", 0.3325, 0.9989, 0.5322], ["Ga", 0.1652, 0.1672, 0.532], ["Ga", 0.3336, 0.4995, 0.5334], ["Ga", 0.4999, 0.8324, 0.5323], ["Ga", 0.4987, 0.3347, 0.5315], ["Ga", 0.6668, 0.6668, 0.5333], ["Ga", 0.8334, 0.0002, 0.5323], ["Ga", 0.6671, 0.1644, 0.531], ["Ga", 0.837, 0.5025, 0.5317], ["Ga", 0.0006, 0.833, 0.5328], ["Ga", 0.0007, 0.3342, 0.5329], ["N", 0.0, 0.5, 0.519], ["N", 0.1667, 0.8333, 0.519], ["N", 0.0, 0.0, 0.519], ["N", 0.1667, 0.3333, 0.519], ["N", 0.3333, 0.6667, 0.519], ["N", 0.3333, 0.1667, 0.519], ["N", 0.5, 0.5, 0.519], ["N", 0.6667, 0.8333, 0.519], ["N", 0.5, 0.0, 0.519], ["N", 0.6667, 0.3333, 0.519], ["N", 0.8333, 0.6667, 0.519], ["N", 0.8333, 0.1667, 0.519], ["Ga", 0.0, 0.5, 0.478], ["Ga", 0.1667, 0.8333, 0.478], ["Ga", 0.0, 0.0, 0.478], ["Ga", 0.1667, 0.3333, 0.478], ["Ga", 0.3333, 0.6667, 0.478], ["Ga", 0.3333, 0.1667, 0.478], ["Ga", 0.5, 0.5, 0.478], ["Ga", 0.6667, 0.8333, 0.478], ["Ga", 0.5, 0.0, 0.478], ["Ga", 0.6667, 0.3333, 0.478], ["Ga", 0.8333, 0.6667, 0.478], ["Ga", 0.8333, 0.1667, 0.478], ["N", 0.1667, 0.6667, 0.4647], ["N", 0.3333, 1.0, 0.4647], ["N", 0.1667, 0.1667, 0.4647], ["N", 0.3333, 0.5, 0.4647], ["N", 0.5, 0.8333, 0.4647], ["N", 0.5, 0.3333, 0.4647], ["N", 0.6667, 0.6667, 0.4647], ["N", 0.8333, 1.0, 0.4647], ["N", 0.6667, 0.1667, 0.4647], ["N", 0.8333, 0.5, 0.4647], ["N", 0.0, 0.8333, 0.4647], ["N", 1.0, 0.3333, 0.4647], ["Ga", 0.1667, 0.6667, 0.4237], ["Ga", 0.3333, 1.0, 0.4237], ["Ga", 0.1667, 0.1667, 0.4237], ["Ga", 0.3333, 0.5, 0.4237], ["Ga", 0.5, 0.8333, 0.4237], ["Ga", 0.5, 0.3333, 0.4237], ["Ga", 0.6667, 0.6667, 0.4237], ["Ga", 0.8333, 1.0, 0.4237], ["Ga", 0.6667, 0.1667, 0.4237], ["Ga", 0.8333, 0.5, 0.4237], ["Ga", 0.0, 0.8333, 0.4237], ["Ga", 1.0, 0.3333, 0.4237], ["N", 0.0, 0.5, 0.4104], ["N", 0.1667, 0.8333, 0.4104], ["N", 0.0, 0.0, 0.4104], ["N", 0.1667, 0.3333, 0.4104], ["N", 0.3333, 0.6667, 0.4104], ["N", 0.3333, 0.1667, 0.4104], ["N", 0.5, 0.5, 0.4104], ["N", 0.6667, 0.8333, 0.4104], ["N", 0.5, 0.0, 0.4104], ["N", 0.6667, 0.3333, 0.4104], ["N", 0.8333, 0.6667, 0.4104], ["N", 0.8333, 0.1667, 0.4104], ["Ga", 0.0, 0.5, 0.3694], ["Ga", 0.1667, 0.8333, 0.3694], ["Ga", 0.0, 0.0, 0.3694], ["Ga", 0.1667, 0.3333, 0.3694], ["Ga", 0.3333, 0.6667, 0.3694], ["Ga", 0.3333, 0.1667, 0.3694], ["Ga", 0.5, 0.5, 0.3694], ["Ga", 0.6667, 0.8333, 0.3694], ["Ga", 0.5, 0.0, 0.3694], ["Ga", 0.6667, 0.3333, 0.3694], ["Ga", 0.8333, 0.6667, 0.3694], ["Ga", 0.8333, 0.1667, 0.3694], ["N", 0.1667, 0.6667, 0.356], ["N", 0.3333, 1.0, 0.356], ["N", 0.1667, 0.1667, 0.356], ["N", 0.3333, 0.5, 0.356], ["N", 0.5, 0.8333, 0.356], ["N", 0.5, 0.3333, 0.356], ["N", 0.6667, 0.6667, 0.356], ["N", 0.8333, 1.0, 0.356], ["N", 0.6667, 0.1667, 0.356], ["N", 0.8333, 0.5, 0.356], ["N", 0.0, 0.8333, 0.356], ["N", 1.0, 0.3333, 0.356], ["H", 0.3333, 1.0, 0.3347], ["H", 0.1667, 0.1667, 0.3347], ["H", 0.3333, 0.5, 0.3347], ["H", 0.5, 0.8333, 0.3347], ["H", 0.6667, 0.6667, 0.3347], ["H", 0.6667, 0.1667, 0.3347], ["H", 0.8333, 0.5, 0.3347], ["H", 0.0, 0.8333, 0.3347], ["H", 1.0, 0.3333, 0.3347], ["Ga", 0.9993, 0.4994, 0.9991], ["Ga", 0.1718, 0.8323, 0.9985], ["Ga", 0.0052, 0.0014, 0.9992], ["Ga", 0.1754, 0.334, 0.0025], ["Ga", 0.3378, 0.6629, 0.0002], ["Ga", 0.3367, 0.1665, 0.9985], ["Ga", 0.507, 0.5005, 0.0012], ["Ga", 0.6709, 0.8344, 0.9981], ["Ga", 0.5029, 0.9959, 0.0015], ["Ga", 0.6614, 0.3225, 0.0008], ["Ga", 0.8403, 0.6738, 0.0021], ["Ga", 0.8311, 0.1624, 0.0018], ["N", 0.1691, 0.6642, 0.0126], ["N", 0.3369, 0.0008, 0.0126], ["N", 0.1718, 0.1644, 0.0138], ["N", 0.3404, 0.5008, 0.0144], ["N", 0.504, 0.8308, 0.0136], ["N", 0.4997, 0.3308, 0.0139], ["N", 0.6696, 0.6697, 0.0136], ["N", 0.8364, 0.9973, 0.0135], ["N", 0.6663, 0.1625, 0.0149], ["N", 0.8296, 0.4965, 0.0129], ["N", 0.0101, 0.8377, 0.0135], ["N", 0.003, 0.3328, 0.0126], ["Ga", 0.167, 0.6666, 0.0537], ["Ga", 0.3335, 0.0004, 0.0538], ["Ga", 0.1675, 0.1655, 0.0543], ["Ga", 0.3347, 0.5007, 0.0548], ["Ga", 0.5011, 0.8329, 0.0542], ["Ga", 0.4994, 0.3325, 0.0544], ["Ga", 0.6668, 0.6677, 0.0543], ["Ga", 0.8335, 0.9986, 0.0541], ["Ga", 0.6663, 0.1662, 0.0551], ["Ga", 0.8326, 0.4993, 0.054], ["Ga", 0.0023, 0.8348, 0.0542], ["Ga", 0.0003, 0.3336, 0.054], ["N", 0.0, 0.5, 0.0677], ["N", 0.1667, 0.8333, 0.0677], ["N", 0.0, 0.0, 0.0677], ["N", 0.1667, 0.3333, 0.0677], ["N", 0.3333, 0.6667, 0.0677], ["N", 0.3333, 0.1667, 0.0677], ["N", 0.5, 0.5, 0.0677], ["N", 0.6667, 0.8333, 0.0677], ["N", 0.5, 0.0, 0.0677], ["N", 0.6667, 0.3333, 0.0677], ["N", 0.8333, 0.6667, 0.0677], ["N", 0.8333, 0.1667, 0.0677], ["Ga", 0.0, 0.5, 0.1086], ["Ga", 0.1667, 0.8333, 0.1086], ["Ga", 0.0, 0.0, 0.1086], ["Ga", 0.1667, 0.3333, 0.1086], ["Ga", 0.3333, 0.6667, 0.1086], ["Ga", 0.3333, 0.1667, 0.1086], ["Ga", 0.5, 0.5, 0.1086], ["Ga", 0.6667, 0.8333, 0.1086], ["Ga", 0.5, 0.0, 0.1086], ["Ga", 0.6667, 0.3333, 0.1086], ["Ga", 0.8333, 0.6667, 0.1086], ["Ga", 0.8333, 0.1667, 0.1086], ["N", 0.1667, 0.6667, 0.122], ["N", 0.3333, 1.0, 0.122], ["N", 0.1667, 0.1667, 0.122], ["N", 0.3333, 0.5, 0.122], ["N", 0.5, 0.8333, 0.122], ["N", 0.5, 0.3333, 0.122], ["N", 0.6667, 0.6667, 0.122], ["N", 0.8333, 1.0, 0.122], ["N", 0.6667, 0.1667, 0.122], ["N", 0.8333, 0.5, 0.122], ["N", 0.0, 0.8333, 0.122], ["N", 1.0, 0.3333, 0.122], ["Ga", 0.1667, 0.6667, 0.1629], ["Ga", 0.3333, 1.0, 0.1629], ["Ga", 0.1667, 0.1667, 0.1629], ["Ga", 0.3333, 0.5, 0.1629], ["Ga", 0.5, 0.8333, 0.1629], ["Ga", 0.5, 0.3333, 0.1629], ["Ga", 0.6667, 0.6667, 0.1629], ["Ga", 0.8333, 1.0, 0.1629], ["Ga", 0.6667, 0.1667, 0.1629], ["Ga", 0.8333, 0.5, 0.1629], ["Ga", 0.0, 0.8333, 0.1629], ["Ga", 1.0, 0.3333, 0.1629], ["N", 0.0, 0.5, 0.1763], ["N", 0.1667, 0.8333, 0.1763], ["N", 0.0, 0.0, 0.1763], ["N", 0.1667, 0.3333, 0.1763], ["N", 0.3333, 0.6667, 0.1763], ["N", 0.3333, 0.1667, 0.1763], ["N", 0.5, 0.5, 0.1763], ["N", 0.6667, 0.8333, 0.1763], ["N", 0.5, 0.0, 0.1763], ["N", 0.6667, 0.3333, 0.1763], ["N", 0.8333, 0.6667, 0.1763], ["N", 0.8333, 0.1667, 0.1763], ["Ga", 0.0, 0.5, 0.2172], ["Ga", 0.1667, 0.8333, 0.2172], ["Ga", 0.0, 0.0, 0.2172], ["Ga", 0.1667, 0.3333, 0.2172], ["Ga", 0.3333, 0.6667, 0.2172], ["Ga", 0.3333, 0.1667, 0.2172], ["Ga", 0.5, 0.5, 0.2172], ["Ga", 0.6667, 0.8333, 0.2172], ["Ga", 0.5, 0.0, 0.2172], ["Ga", 0.6667, 0.3333, 0.2172], ["Ga", 0.8333, 0.6667, 0.2172], ["Ga", 0.8333, 0.1667, 0.2172], ["N", 0.1667, 0.6667, 0.2306], ["N", 0.3333, 1.0, 0.2306], ["N", 0.1667, 0.1667, 0.2306], ["N", 0.3333, 0.5, 0.2306], ["N", 0.5, 0.8333, 0.2306], ["N", 0.5, 0.3333, 0.2306], ["N", 0.6667, 0.6667, 0.2306], ["N", 0.8333, 1.0, 0.2306], ["N", 0.6667, 0.1667, 0.2306], ["N", 0.8333, 0.5, 0.2306], ["N", 0.0, 0.8333, 0.2306], ["N", 1.0, 0.3333, 0.2306], ["H", 0.3333, 1.0, 0.2519], ["H", 0.1667, 0.1667, 0.2519], ["H", 0.3333, 0.5, 0.2519], ["H", 0.5, 0.8333, 0.2519], ["H", 0.6667, 0.6667, 0.2519], ["H", 0.6667, 0.1667, 0.2519], ["H", 0.8333, 0.5, 0.2519], ["H", 0.0, 0.8333, 0.2519], ["H", 1.0, 0.3333, 0.2519], ["O", 0.8401, 0.6316, 0.6247], ["Er", 0.2126, 0.6894, 0.6519], ["Ga", 0.6752, 0.0044, 0.9389], ["O", 0.4944, 0.9554, 0.7303], ["O", 0.6323, 0.2919, 0.9621], ["Ga", 0.3513, 0.3429, 0.9458], ["Er", 0.5685, 0.2493, 0.7115], ["O", 0.0846, 0.8779, 0.7564], ["O", 0.72, 0.2655, 0.7454], ["O", 0.8481, 0.701, 0.9645], ["Er", 0.8106, 0.5846, 0.877], ["Er", 0.751, 0.5032, 0.9448], ["Ga", 0.0538, 0.08, 0.6985], ["O", 0.6752, 0.0562, 0.8545], ["O", 0.0514, 0.12, 0.7371], ["Er", 0.879, 0.8883, 0.7502], ["Er", 0.3756, 0.0635, 0.6496], ["O", 0.5596, 0.2413, 0.6658], ["Er", 0.7799, 0.6689, 0.8107], ["O", 0.1563, 0.6778, 0.7292], ["Er", 0.4867, 0.9675, 0.8822], ["O", 0.1625, 0.8235, 0.8052], ["O", 0.875, 0.5031, 0.9103], ["O", 0.0337, 0.5103, 0.627], ["O", 0.1999, 0.3325, 0.9644], ["O", 0.1786, 0.8524, 0.6273], ["O", 0.1409, 0.3064, 0.627], ["O", 0.3706, 0.6746, 0.626], ["O", 0.626, 0.4617, 0.7017], ["O", 0.6939, 0.7394, 0.7262], ["Er", 0.0011, 0.2048, 0.9428], ["O", 0.5015, 0.8341, 0.9158], ["O", 0.7382, 0.9824, 0.763], ["O", 0.3516, 0.4345, 0.9135], ["O", 0.0384, 0.3719, 0.9126], ["O", 0.0132, 0.8315, 0.9066], ["O", 0.1972, 0.6959, 0.9166], ["Ga", 0.0988, 0.9456, 0.7932], ["O", 0.9367, 0.254, 0.7973], ["Er", 0.2786, 0.2257, 0.7519], ["Er", 0.3666, 0.6363, 0.8036], ["O", 0.8924, 0.6027, 0.7239], ["O", 0.5043, 0.9836, 0.9619], ["O", 0.3619, 0.6642, 0.962], ["Er", 0.395, 0.0252, 0.8124], ["O", 0.4245, 0.7035, 0.6874], ["Ga", 0.5436, 0.8783, 0.7585], ["O", 0.4537, 0.2043, 0.8415], ["O", 0.9701, 0.1731, 0.6856], ["O", 0.1471, 0.5992, 0.8519], ["Er", 0.5478, 0.6905, 0.6524], ["Er", 0.9731, 0.4331, 0.8262], ["O", 0.1356, 0.5128, 0.6826], ["Er", 0.0088, 0.6456, 0.7645], ["Ga", 0.6903, 0.3383, 0.7767], ["Er", 0.4229, 0.3804, 0.8183], ["O", 0.349, 0.5004, 0.8418], ["O", 0.6739, 0.8425, 0.9584], ["Er", 0.2734, 0.5556, 0.7206], ["O", 0.4993, 0.8961, 0.797], ["Er", 0.8675, 0.8553, 0.9324], ["O", 0.9763, 0.8883, 0.7026], ["O", 0.9634, 0.498, 0.9618], ["Er", 0.8773, 0.2178, 0.7245], ["Ga", 0.1582, 0.1574, 0.6372], ["O", 0.2683, 0.3854, 0.7869], ["Er", 0.743, 0.0638, 0.8069], ["Ga", 0.038, 0.5281, 0.9266], ["Ga", 0.6412, 0.3116, 0.8383], ["Ga", 0.6681, 0.022, 0.6395], ["Er", 0.8345, 0.2149, 0.8834], ["O", 0.0473, 0.7068, 0.6772], ["O", 0.5301, 0.3558, 0.7737], ["O", 0.2081, 0.838, 0.9605], ["Ga", 0.3545, 0.8061, 0.9432], ["O", 0.5096, 0.0123, 0.6235], ["O", 0.676, 0.867, 0.6252], ["O", 0.8392, 0.4844, 0.7966], ["O", 0.6328, 0.1301, 0.9152], ["Ga", 0.486, 0.8892, 0.6951], ["O", 0.8625, 0.362, 0.6923], ["Er", 0.9654, 0.8142, 0.6521], ["O", 0.3341, 0.8968, 0.6798], ["O", 0.4335, 0.6837, 0.7571], ["Ga", 0.7697, 0.65, 0.7067], ["O", 0.835, 0.0402, 0.9148], ["O", 0.9537, 0.7038, 0.8451], ["O", 0.3549, 0.9932, 0.9164], ["O", 0.2638, 0.1138, 0.7952], ["O", 0.7974, 0.3701, 0.8595], ["O", 0.8101, 0.1483, 0.9637], ["O", 0.7436, 0.6868, 0.6697], ["O", 0.6477, 0.4866, 0.8412], ["Ga", 0.1682, 0.8576, 0.9223], ["O", 0.0087, 0.0217, 0.961], ["Er", 0.9833, 0.3308, 0.6554], ["O", 0.7021, 0.639, 0.9127], ["Er", 0.5576, 0.5637, 0.7535], ["O", 0.3631, 0.4235, 0.7305], ["O", 0.6437, 0.2034, 0.8064], ["O", 0.8034, 0.6714, 0.7681], ["O", 0.5555, 0.6074, 0.8003], ["O", 0.5192, 0.4917, 0.9619], ["Er", 0.2058, 0.4622, 0.8754], ["Er", 0.6697, 0.4657, 0.6541], ["Er", 0.5137, 0.6436, 0.9302], ["O", 0.3191, 0.8991, 0.852], ["O", 0.1363, 0.5485, 0.7923], ["O", 0.0037, 0.9968, 0.6242], ["O", 0.3562, 0.183, 0.9578], ["O", 0.8172, 0.1797, 0.6251], ["O", 0.017, 0.3036, 0.8569], ["Er", 0.1826, 0.885, 0.714], ["O", 0.0626, 0.3893, 0.7414], ["O", 0.6505, 0.9979, 0.6769], ["Ga", 0.0992, 0.3715, 0.778], ["O", 0.3239, 0.1862, 0.6215], ["Ga", 0.9987, 0.5526, 0.701], ["Ga", 0.4947, 0.1315, 0.9418], ["Ga", 0.1418, 0.7585, 0.8423], ["O", 0.3443, 0.1172, 0.7232], ["O", 0.528, 0.5069, 0.6289], ["O", 0.9209, 0.91, 0.8007], ["O", 0.1809, 0.0873, 0.671]]}, "structure_after_r2scan": {"lattice_angstrom": [[9.567, 5.524, 0.0], [-9.567, 5.524, 0.0], [0.0, 0.0, 47.827]], "sites_fractional": [["Ga", 0.0094, 0.5083, 0.5887], ["Ga", 0.1689, 0.8384, 0.5891], ["Ga", 0.9967, 0.9977, 0.5852], ["Ga", 0.165, 0.3337, 0.5879], ["Ga", 0.3376, 0.6692, 0.5884], ["Ga", 0.3304, 0.1688, 0.5849], ["Ga", 0.5025, 0.503, 0.591], ["Ga", 0.6678, 0.841, 0.5881], ["Ga", 0.4974, 0.0012, 0.5865], ["Ga", 0.6693, 0.334, 0.579], ["Ga", 0.8324, 0.6621, 0.5885], ["Ga", 0.8363, 0.1725, 0.5868], ["N", 0.1732, 0.674, 0.574], ["N", 0.3336, 0.0034, 0.5731], ["N", 0.1635, 0.168, 0.5724], ["N", 0.3354, 0.499, 0.5752], ["N", 0.5013, 0.837, 0.5734], ["N", 0.5024, 0.3383, 0.5739], ["N", 0.6673, 0.6706, 0.5754], ["N", 0.8326, 0.0042, 0.5733], ["N", 0.6665, 0.1658, 0.5724], ["N", 0.8383, 0.5002, 0.5731], ["N", 0.9986, 0.83, 0.5738], ["N", 0.002, 0.338, 0.5737], ["Ga", 0.1683, 0.6684, 0.5333], ["Ga", 0.3327, 0.9992, 0.5326], ["Ga", 0.1654, 0.1672, 0.5322], ["Ga", 0.3336, 0.4999, 0.5337], ["Ga", 0.4999, 0.8332, 0.5328], ["Ga", 0.4985, 0.3348, 0.532], ["Ga", 0.6666, 0.6674, 0.5338], ["Ga", 0.8327, 0.0001, 0.5326], ["Ga", 0.6666, 0.1644, 0.5315], ["Ga", 0.8369, 0.5026, 0.5319], ["Ga", 0.0004, 0.8325, 0.533], ["Ga", 0.0008, 0.3344, 0.533], ["N", 0.0, 0.5, 0.519], ["N", 0.1667, 0.8333, 0.519], ["N", 0.0, 0.0, 0.519], ["N", 0.1667, 0.3333, 0.519], ["N", 0.3333, 0.6667, 0.519], ["N", 0.3333, 0.1667, 0.519], ["N", 0.5, 0.5, 0.519], ["N", 0.6667, 0.8333, 0.519], ["N", 0.5, 0.0, 0.519], ["N", 0.6667, 0.3333, 0.519], ["N", 0.8333, 0.6667, 0.519], ["N", 0.8333, 0.1667, 0.519], ["Ga", 0.0, 0.5, 0.478], ["Ga", 0.1667, 0.8333, 0.478], ["Ga", 0.0, 0.0, 0.478], ["Ga", 0.1667, 0.3333, 0.478], ["Ga", 0.3333, 0.6667, 0.478], ["Ga", 0.3333, 0.1667, 0.478], ["Ga", 0.5, 0.5, 0.478], ["Ga", 0.6667, 0.8333, 0.478], ["Ga", 0.5, 0.0, 0.478], ["Ga", 0.6667, 0.3333, 0.478], ["Ga", 0.8333, 0.6667, 0.478], ["Ga", 0.8333, 0.1667, 0.478], ["N", 0.1667, 0.6667, 0.4647], ["N", 0.3333, 1.0, 0.4647], ["N", 0.1667, 0.1667, 0.4647], ["N", 0.3333, 0.5, 0.4647], ["N", 0.5, 0.8333, 0.4647], ["N", 0.5, 0.3333, 0.4647], ["N", 0.6667, 0.6667, 0.4647], ["N", 0.8333, 1.0, 0.4647], ["N", 0.6667, 0.1667, 0.4647], ["N", 0.8333, 0.5, 0.4647], ["N", 0.0, 0.8333, 0.4647], ["N", 1.0, 0.3333, 0.4647], ["Ga", 0.1667, 0.6667, 0.4237], ["Ga", 0.3333, 1.0, 0.4237], ["Ga", 0.1667, 0.1667, 0.4237], ["Ga", 0.3333, 0.5, 0.4237], ["Ga", 0.5, 0.8333, 0.4237], ["Ga", 0.5, 0.3333, 0.4237], ["Ga", 0.6667, 0.6667, 0.4237], ["Ga", 0.8333, 1.0, 0.4237], ["Ga", 0.6667, 0.1667, 0.4237], ["Ga", 0.8333, 0.5, 0.4237], ["Ga", 0.0, 0.8333, 0.4237], ["Ga", 1.0, 0.3333, 0.4237], ["N", 0.0, 0.5, 0.4104], ["N", 0.1667, 0.8333, 0.4104], ["N", 0.0, 0.0, 0.4104], ["N", 0.1667, 0.3333, 0.4104], ["N", 0.3333, 0.6667, 0.4104], ["N", 0.3333, 0.1667, 0.4104], ["N", 0.5, 0.5, 0.4104], ["N", 0.6667, 0.8333, 0.4104], ["N", 0.5, 0.0, 0.4104], ["N", 0.6667, 0.3333, 0.4104], ["N", 0.8333, 0.6667, 0.4104], ["N", 0.8333, 0.1667, 0.4104], ["Ga", 0.0, 0.5, 0.3694], ["Ga", 0.1667, 0.8333, 0.3694], ["Ga", 0.0, 0.0, 0.3694], ["Ga", 0.1667, 0.3333, 0.3694], ["Ga", 0.3333, 0.6667, 0.3694], ["Ga", 0.3333, 0.1667, 0.3694], ["Ga", 0.5, 0.5, 0.3694], ["Ga", 0.6667, 0.8333, 0.3694], ["Ga", 0.5, 0.0, 0.3694], ["Ga", 0.6667, 0.3333, 0.3694], ["Ga", 0.8333, 0.6667, 0.3694], ["Ga", 0.8333, 0.1667, 0.3694], ["N", 0.1667, 0.6667, 0.356], ["N", 0.3333, 1.0, 0.356], ["N", 0.1667, 0.1667, 0.356], ["N", 0.3333, 0.5, 0.356], ["N", 0.5, 0.8333, 0.356], ["N", 0.5, 0.3333, 0.356], ["N", 0.6667, 0.6667, 0.356], ["N", 0.8333, 1.0, 0.356], ["N", 0.6667, 0.1667, 0.356], ["N", 0.8333, 0.5, 0.356], ["N", 0.0, 0.8333, 0.356], ["N", 1.0, 0.3333, 0.356], ["H", 0.3333, 1.0, 0.3347], ["H", 0.1667, 0.1667, 0.3347], ["H", 0.3333, 0.5, 0.3347], ["H", 0.5, 0.8333, 0.3347], ["H", 0.6667, 0.6667, 0.3347], ["H", 0.6667, 0.1667, 0.3347], ["H", 0.8333, 0.5, 0.3347], ["H", 0.0, 0.8333, 0.3347], ["H", 1.0, 0.3333, 0.3347], ["Ga", 0.9948, 0.4986, 0.9984], ["Ga", 0.1673, 0.8301, 0.9979], ["Ga", 0.0015, 0.9999, 0.9984], ["Ga", 0.1697, 0.3321, 0.0014], ["Ga", 0.3339, 0.662, 0.9994], ["Ga", 0.3331, 0.166, 0.9979], ["Ga", 0.5028, 0.4989, 0.0008], ["Ga", 0.6671, 0.8323, 0.9981], ["Ga", 0.4997, 0.9944, 0.0012], ["Ga", 0.6584, 0.3224, 0.0002], ["Ga", 0.8363, 0.6715, 0.0015], ["Ga", 0.8277, 0.1617, 0.001], ["N", 0.1655, 0.6628, 0.0122], ["N", 0.3333, 0.9995, 0.0119], ["N", 0.1683, 0.1635, 0.0132], ["N", 0.3356, 0.4988, 0.0137], ["N", 0.5004, 0.8294, 0.0133], ["N", 0.4964, 0.3295, 0.0136], ["N", 0.6662, 0.6678, 0.0134], ["N", 0.8332, 0.9965, 0.0131], ["N", 0.6632, 0.1618, 0.0144], ["N", 0.8265, 0.4956, 0.0128], ["N", 0.0063, 0.8363, 0.0131], ["N", 0.999, 0.3321, 0.0122], ["Ga", 0.1665, 0.6663, 0.0535], ["Ga", 0.3329, 0.0003, 0.0535], ["Ga", 0.1671, 0.1655, 0.054], ["Ga", 0.3339, 0.5004, 0.0544], ["Ga", 0.5006, 0.8326, 0.0541], ["Ga", 0.4991, 0.3325, 0.0542], ["Ga", 0.6664, 0.6674, 0.0542], ["Ga", 0.8332, 0.9988, 0.0538], ["Ga", 0.6662, 0.1662, 0.0548], ["Ga", 0.8323, 0.4992, 0.0539], ["Ga", 0.0018, 0.8347, 0.0539], ["Ga", 0.9999, 0.3337, 0.0537], ["N", 0.0, 0.5, 0.0677], ["N", 0.1667, 0.8333, 0.0677], ["N", 0.0, 0.0, 0.0677], ["N", 0.1667, 0.3333, 0.0677], ["N", 0.3333, 0.6667, 0.0677], ["N", 0.3333, 0.1667, 0.0677], ["N", 0.5, 0.5, 0.0677], ["N", 0.6667, 0.8333, 0.0677], ["N", 0.5, 0.0, 0.0677], ["N", 0.6667, 0.3333, 0.0677], ["N", 0.8333, 0.6667, 0.0677], ["N", 0.8333, 0.1667, 0.0677], ["Ga", 0.0, 0.5, 0.1086], ["Ga", 0.1667, 0.8333, 0.1086], ["Ga", 0.0, 0.0, 0.1086], ["Ga", 0.1667, 0.3333, 0.1086], ["Ga", 0.3333, 0.6667, 0.1086], ["Ga", 0.3333, 0.1667, 0.1086], ["Ga", 0.5, 0.5, 0.1086], ["Ga", 0.6667, 0.8333, 0.1086], ["Ga", 0.5, 0.0, 0.1086], ["Ga", 0.6667, 0.3333, 0.1086], ["Ga", 0.8333, 0.6667, 0.1086], ["Ga", 0.8333, 0.1667, 0.1086], ["N", 0.1667, 0.6667, 0.122], ["N", 0.3333, 1.0, 0.122], ["N", 0.1667, 0.1667, 0.122], ["N", 0.3333, 0.5, 0.122], ["N", 0.5, 0.8333, 0.122], ["N", 0.5, 0.3333, 0.122], ["N", 0.6667, 0.6667, 0.122], ["N", 0.8333, 1.0, 0.122], ["N", 0.6667, 0.1667, 0.122], ["N", 0.8333, 0.5, 0.122], ["N", 0.0, 0.8333, 0.122], ["N", 1.0, 0.3333, 0.122], ["Ga", 0.1667, 0.6667, 0.1629], ["Ga", 0.3333, 1.0, 0.1629], ["Ga", 0.1667, 0.1667, 0.1629], ["Ga", 0.3333, 0.5, 0.1629], ["Ga", 0.5, 0.8333, 0.1629], ["Ga", 0.5, 0.3333, 0.1629], ["Ga", 0.6667, 0.6667, 0.1629], ["Ga", 0.8333, 1.0, 0.1629], ["Ga", 0.6667, 0.1667, 0.1629], ["Ga", 0.8333, 0.5, 0.1629], ["Ga", 0.0, 0.8333, 0.1629], ["Ga", 1.0, 0.3333, 0.1629], ["N", 0.0, 0.5, 0.1763], ["N", 0.1667, 0.8333, 0.1763], ["N", 0.0, 0.0, 0.1763], ["N", 0.1667, 0.3333, 0.1763], ["N", 0.3333, 0.6667, 0.1763], ["N", 0.3333, 0.1667, 0.1763], ["N", 0.5, 0.5, 0.1763], ["N", 0.6667, 0.8333, 0.1763], ["N", 0.5, 0.0, 0.1763], ["N", 0.6667, 0.3333, 0.1763], ["N", 0.8333, 0.6667, 0.1763], ["N", 0.8333, 0.1667, 0.1763], ["Ga", 0.0, 0.5, 0.2172], ["Ga", 0.1667, 0.8333, 0.2172], ["Ga", 0.0, 0.0, 0.2172], ["Ga", 0.1667, 0.3333, 0.2172], ["Ga", 0.3333, 0.6667, 0.2172], ["Ga", 0.3333, 0.1667, 0.2172], ["Ga", 0.5, 0.5, 0.2172], ["Ga", 0.6667, 0.8333, 0.2172], ["Ga", 0.5, 0.0, 0.2172], ["Ga", 0.6667, 0.3333, 0.2172], ["Ga", 0.8333, 0.6667, 0.2172], ["Ga", 0.8333, 0.1667, 0.2172], ["N", 0.1667, 0.6667, 0.2306], ["N", 0.3333, 1.0, 0.2306], ["N", 0.1667, 0.1667, 0.2306], ["N", 0.3333, 0.5, 0.2306], ["N", 0.5, 0.8333, 0.2306], ["N", 0.5, 0.3333, 0.2306], ["N", 0.6667, 0.6667, 0.2306], ["N", 0.8333, 1.0, 0.2306], ["N", 0.6667, 0.1667, 0.2306], ["N", 0.8333, 0.5, 0.2306], ["N", 0.0, 0.8333, 0.2306], ["N", 1.0, 0.3333, 0.2306], ["H", 0.3333, 1.0, 0.2519], ["H", 0.1667, 0.1667, 0.2519], ["H", 0.3333, 0.5, 0.2519], ["H", 0.5, 0.8333, 0.2519], ["H", 0.6667, 0.6667, 0.2519], ["H", 0.6667, 0.1667, 0.2519], ["H", 0.8333, 0.5, 0.2519], ["H", 0.0, 0.8333, 0.2519], ["H", 1.0, 0.3333, 0.2519], ["O", 0.833, 0.6266, 0.6256], ["Er", 0.2157, 0.7021, 0.6528], ["Ga", 0.6684, 0.9984, 0.9386], ["O", 0.531, 0.9731, 0.7321], ["O", 0.6272, 0.2934, 0.9616], ["Ga", 0.3409, 0.3429, 0.945], ["Er", 0.5132, 0.277, 0.716], ["O", 0.0509, 0.8609, 0.7555], ["O", 0.6898, 0.2845, 0.7401], ["O", 0.8405, 0.6935, 0.9638], ["Er", 0.8176, 0.5962, 0.8772], ["Er", 0.744, 0.4997, 0.9434], ["Ga", 0.0163, 0.0707, 0.6975], ["O", 0.6672, 0.0713, 0.8561], ["O", 0.0146, 0.0998, 0.7362], ["Er", 0.8483, 0.8888, 0.7537], ["Er", 0.3729, 0.0675, 0.6524], ["O", 0.5285, 0.2544, 0.6713], ["Er", 0.7327, 0.6565, 0.8068], ["O", 0.1288, 0.6762, 0.7276], ["Er", 0.4856, 0.9668, 0.883], ["O", 0.1719, 0.8443, 0.8063], ["O", 0.8569, 0.4776, 0.9085], ["O", 0.0471, 0.5234, 0.6258], ["O", 0.1842, 0.323, 0.9631], ["O", 0.1828, 0.8578, 0.6274], ["O", 0.1371, 0.3038, 0.6267], ["O", 0.3655, 0.6784, 0.6262], ["O", 0.5985, 0.4916, 0.7029], ["O", 0.6746, 0.764, 0.7256], ["Er", 0.9885, 0.1911, 0.9407], ["O", 0.4953, 0.8286, 0.9152], ["O", 0.7079, 0.9435, 0.7753], ["O", 0.3447, 0.4389, 0.913], ["O", 0.0278, 0.3605, 0.9118], ["O", 0.9922, 0.8086, 0.9059], ["O", 0.1821, 0.683, 0.9146], ["Ga", 0.0841, 0.9347, 0.792], ["O", 0.892, 0.2648, 0.7977], ["Er", 0.23, 0.2216, 0.7501], ["Er", 0.3081, 0.5963, 0.8021], ["O", 0.8706, 0.6081, 0.719], ["O", 0.4996, 0.982, 0.9616], ["O", 0.3547, 0.6638, 0.9611], ["Er", 0.3776, 0.039, 0.8137], ["O", 0.4119, 0.7112, 0.6871], ["Ga", 0.523, 0.8731, 0.763], ["O", 0.4327, 0.2337, 0.8379], ["O", 0.9502, 0.1786, 0.6834], ["O", 0.1985, 0.6197, 0.8419], ["Er", 0.5325, 0.687, 0.6527], ["Er", 0.9553, 0.4594, 0.8255], ["O", 0.1265, 0.5194, 0.6815], ["Er", 0.9624, 0.6336, 0.76], ["Ga", 0.6567, 0.3382, 0.7742], ["Er", 0.3656, 0.3497, 0.8109], ["O", 0.3035, 0.454, 0.8382], ["O", 0.6664, 0.8357, 0.9584], ["Er", 0.2421, 0.5555, 0.7207], ["O", 0.4762, 0.9206, 0.798], ["Er", 0.8547, 0.846, 0.9327], ["O", 0.9466, 0.8779, 0.6999], ["O", 0.9531, 0.4964, 0.9611], ["Er", 0.8147, 0.2221, 0.7132], ["Ga", 0.1494, 0.1522, 0.6378], ["O", 0.2085, 0.3725, 0.7828], ["Er", 0.7054, 0.0769, 0.8098], ["Ga", 0.0266, 0.5152, 0.9262], ["Ga", 0.6209, 0.3423, 0.8366], ["Ga", 0.6683, 0.032, 0.6412], ["Er", 0.8193, 0.2475, 0.8838], ["O", 0.0481, 0.721, 0.6752], ["O", 0.4949, 0.3497, 0.765], ["O", 0.1944, 0.8257, 0.9597], ["Ga", 0.3464, 0.805, 0.9419], ["O", 0.5102, 0.0276, 0.625], ["O", 0.6643, 0.8701, 0.627], ["O", 0.7985, 0.4875, 0.7954], ["O", 0.6209, 0.1295, 0.9149], ["Ga", 0.4838, 0.8977, 0.6976], ["O", 0.8463, 0.3821, 0.6832], ["Er", 0.9534, 0.8137, 0.6514], ["O", 0.328, 0.9051, 0.683], ["O", 0.3999, 0.6804, 0.7576], ["Ga", 0.7593, 0.6821, 0.706], ["O", 0.8217, 0.0251, 0.9151], ["O", 0.9742, 0.6621, 0.8464], ["O", 0.3426, 0.9753, 0.9172], ["O", 0.2367, 0.1173, 0.7925], ["O", 0.7707, 0.3739, 0.8573], ["O", 0.8066, 0.1471, 0.9628], ["O", 0.7325, 0.6963, 0.6677], ["O", 0.6575, 0.525, 0.8442], ["Ga", 0.1518, 0.8417, 0.9214], ["O", 0.9993, 0.0132, 0.96], ["Er", 0.9902, 0.345, 0.6527], ["O", 0.6949, 0.6341, 0.9135], ["Er", 0.5291, 0.5682, 0.7491], ["O", 0.3284, 0.4183, 0.7282], ["O", 0.6094, 0.2141, 0.8048], ["O", 0.7603, 0.6586, 0.7636], ["O", 0.5082, 0.5739, 0.7966], ["O", 0.5088, 0.4898, 0.9615], ["Er", 0.1961, 0.4646, 0.8725], ["Er", 0.6617, 0.4721, 0.658], ["Er", 0.5064, 0.6401, 0.9304], ["O", 0.321, 0.923, 0.8542], ["O", 0.0904, 0.5442, 0.787], ["O", 0.9962, 0.9929, 0.6235], ["O", 0.3502, 0.1823, 0.9569], ["O", 0.8174, 0.1859, 0.6251], ["O", 0.9964, 0.3389, 0.8563], ["Er", 0.1528, 0.8835, 0.7129], ["O", 0.0093, 0.3741, 0.7358], ["O", 0.6461, 0.0291, 0.6789], ["Ga", 0.0363, 0.3614, 0.7732], ["O", 0.3151, 0.1776, 0.6227], ["Ga", 0.9849, 0.5614, 0.6977], ["Ga", 0.4867, 0.1288, 0.9419], ["Ga", 0.1629, 0.7672, 0.8413], ["O", 0.2995, 0.1099, 0.7239], ["O", 0.5238, 0.5088, 0.6296], ["O", 0.9035, 0.8762, 0.8014], ["O", 0.1551, 0.0773, 0.6718]]}, "definitions": "The barrier for holes is the channel's valence edge less the insulator's, and that for electrons is the insulator's conduction edge less the channel's. By our own rule, the glass's valence edge passes over one filled level for every 20 anions, which in oxides usually puts it 0.2 to 0.7 eV under the highest, and with nitrogen can put it further. Its conduction edge passes over up to as many empty levels that are spread over fewer than ten atoms.", "run_times": ["r²SCAN and HSE06 on the channel's crystal in our DFT code (4 atoms): 11 s on 16 vCPUs (Intel Xeon).", "melt, quench and vibrations of the glass with PET-MAD, 6 runs (105 atoms): 1,356 to 2,950 s each on 4 vCPUs (AMD EPYC, Intel Xeon).", "r²SCAN relaxation of the glass in our DFT code, 6 runs (105 atoms): 217 to 968 s each on 16 vCPUs (AMD EPYC).", "levels of the glass in our DFT code, once with HSE06 and twice with dielectric-dependent PBE0, 6 runs (105 atoms): 283 to 918 s each on 16 vCPUs (AMD EPYC, Intel Xeon).", "melt and quench of the insulator on the channel with PET-MAD, 10 runs (292 atoms): 757 to 2,540 s each on 16 vCPUs (AMD EPYC, Intel Xeon).", "r²SCAN relaxation of the stack in our DFT code, 10 runs (382 atoms): 482 to 837 s each on 16 vCPUs (AMD EPYC, Intel Xeon)."]}